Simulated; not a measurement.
{"formula": "Li2AgPtCl8", "space_group": "P-1", "property": "orbital make-up of the electronic states", "method": {"name": "r²SCAN, with Löwdin's projections of the states", "program": "our DFT code", "known_error": "In our tests on 61 crystals, our DFT code and VASP agreed within 0.05 eV on a centre and 1 point on a share nine times in ten, but another choice of orbitals often changes a share by 10 to 60% of itself, and typically moves a centre by 0.1 eV, or by 0.3 for an early metal's d and 0.7 for a metal's p."}, "notes": ["Our DFT code projects the states on free atoms' orbitals, made orthogonal by Löwdin's method, and our own script averages over energy, so counts and shares are approximate.", "A shell's centre is the mean energy of the middle 80% of its filled states, over all its element's atoms, and its marks are the means around their 10% and 90% points. Its count includes its share of the bonds, so a formally empty shell has one too.", "Energies are from the valence-band top, and states are counted down to −12 eV, or −17 for Cl 3p. A shell may have gaps between its marks, so its centre is a mean and needn't be a level. Weight in a distant band can pull a mark far out, and the centre too.", "The shares of the highest filled and the lowest empty state are means over any states that are degenerate with them. Those within 0.3 eV can differ, since a flatter band nearby can outweigh that state.", "The rest of the states lies in shells that aren't named, such as most elements' outer s, or in no orbital, as between the atoms. Most metals' empty p shells aren't projected on, so their neighbours' counts and shares take in part of that weight.", "These states are calculated without spin–orbit coupling, which would split Pt 5d.", "The remaining notes are on the crystal's structure and ground state.", "r²SCAN can choose the wrong magnetic order, or give one to a crystal that really has none."], "caution": "The crystal's structure or ground state is in some doubt; see the notes after the results.", "values": {"filled_shells": {"Ag 4d": {"electrons_per_atom": 9.6, "centre_eV": -3.24, "lower_mark_eV": -4.7, "upper_mark_eV": -1.3}, "Pt 5d": {"electrons_per_atom": 8.0, "centre_eV": -4.34, "lower_mark_eV": -6.0, "upper_mark_eV": -1.3}, "Cl 3p": {"electrons_per_atom": 5.4, "centre_eV": -2.61, "lower_mark_eV": -5.3, "upper_mark_eV": -1.1}}, "shares_within_0.3_eV_of_the_valence_band_top_percent": {"Cl 3p": 65, "Ag 4d": 28, "Pt 5d": 4, "the rest": 3}, "shares_within_0.3_eV_of_the_conduction_band_bottom_percent": {"Cl 3p": 63, "Ag 4d": 31, "Pt 5d": 2, "the rest": 4}, "shares_of_the_highest_filled_state_percent": {"Cl 3p": 67, "Ag 4d": 25, "Pt 5d": 6, "the rest": 3}, "shares_of_the_lowest_empty_state_percent": {"Cl 3p": 63, "Ag 4d": 34, "the rest": 3}}, "structure": {"cell": {"a": 6.066, "b": 6.326, "c": 7.669, "alpha": 83.43, "beta": 81.71, "gamma": 77.76}, "sites": [["Li", "2i", 0.4326, 0.4456, 0.2537], ["Ag", "1a", 0, 0, 0], ["Pt", "1b", 0, 0, 0.5], ["Cl", "2i", 0.1802, 0.1373, 0.6969], ["Cl", "2i", 0.2256, 0.1449, 0.2632], ["Cl", "2i", 0.2707, 0.6752, 0.5105], ["Cl", "2i", 0.2936, 0.6759, 0.9988]], "relaxed_in": "r²SCAN", "starting_structure": "a calculated one from the Alexandria database"}, "ground_state": {"method": "r²SCAN", "program": "our DFT code", "energy_above_hull_meV_per_atom": 56, "magnetic_order": "antiferromagnetic"}, "notes_on_the_results": {"notes": ["The remaining notes are on the crystal's structure and ground state.", "Against the structure on which the magnetic orders were first compared, the lowest one's relaxation shifts atoms by up to 0.06 Å.", "In r²SCAN, a gap as narrow as this crystal's is often half the real one, or less."]}, "run_times": {"this_property": ["Our DFT code, r²SCAN single point with density of states (24 atoms, 60 k-points, 400-point k-mesh for the density of states, spin-polarised): 3.2 min on 16 vCPUs (Intel Xeon)."]}}